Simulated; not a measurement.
{"formula": "Zr6Al2P", "space_group": "P-62m", "property": "orbital make-up of the electronic states", "method": {"name": "r²SCAN, with Löwdin's projections of the states", "program": "our DFT code", "known_error": "In our tests on 61 crystals, our DFT code and VASP agreed within 0.05 eV on a centre and 1 point on a share nine times in ten, but another choice of orbitals often changes a share by 10 to 60% of itself, and typically moves a centre by 0.1 eV, or by 0.3 for an early metal's d and 0.7 for a metal's p."}, "notes": ["Our DFT code projects the states on free atoms' orbitals, made orthogonal by Löwdin's method, and our own script averages over energy, so counts and shares are approximate.", "A shell's centre is the mean energy of the middle 80% of its filled states, over all its element's atoms, and its marks are the means around their 10% and 90% points. Its count includes its share of the bonds, so a formally empty shell has one too.", "Energies are from the Fermi level, and states are counted down to −17 eV. A shell may have gaps between its marks, so its centre is a mean and needn't be a level. Weight in a distant band can pull a mark far out, and the centre too.", "Densities of states are of both spins, and are converged to about 5%, except beside narrow peaks and in dips. Those at the Fermi level are averaged over about 0.1 eV, so beside a steep edge they take in its tail.", "The rest of the states lies in shells that aren't named, such as most elements' outer s, or in no orbital, as between the atoms. Most metals' empty p shells aren't projected on, so their neighbours' counts and shares take in part of that weight."], "structure": {"cell": {"a": 7.582, "c": 3.7}, "sites": [["Zr", "3f", 0.2543, 0, 0], ["Zr", "3g", 0.6051, 0, 0.5], ["Al", "2c", "1/3", "2/3", 0], ["P", "1b", 0, 0, 0.5]], "relaxed_in": "r²SCAN", "starting_structure": "a calculated one from the Alexandria database"}, "values": {"filled_shells": {"Zr 4d": {"electrons_per_atom": 3.1, "centre_eV": -1.32, "lower_mark_eV": -4.3, "upper_mark_eV": -0.2}, "Al 3p": {"electrons_per_atom": 2.4, "centre_eV": -1.65, "lower_mark_eV": -3.7, "upper_mark_eV": -0.4}, "P 3p": {"electrons_per_atom": 3.7, "centre_eV": -3.96, "lower_mark_eV": -4.8, "upper_mark_eV": -1.9}}, "states_at_the_fermi_level_per_eV_per_atom": 0.77, "mean_states_per_eV_per_atom_in_ranges_from_the_fermi_level": {"−1.5 to 0 eV": 1.16, "−0.3 to 0 eV": 1.48, "0 to 0.3 eV": 0.43, "0 to 1.5 eV": 0.69}, "shares_at_the_fermi_level_percent": {"Zr 4d": 83, "Al 3p": 8, "P 3p": 1, "the rest": 8}, "states_at_the_fermi_level_per_eV_per_atom_of_its_element": {"Zr 4d": 0.96, "Al 3p": 0.29, "P 3p": 0.055}}, "ground_state": {"method": "r²SCAN", "program": "our DFT code", "energy_above_hull_meV_per_atom": 15, "magnetic_order": "none"}, "notes_on_the_results": {"notes": ["Within 1.5 eV of the Fermi level the density of states, per eV and atom and averaged over about 0.1 eV, is highest (1.70) at −0.25 eV. It stays above half of that from −1.13 to −0.03 eV. Within 1.5 eV of the Fermi level it is lowest (0.29) at +0.35 eV."]}, "run_times": {"this_property": ["Our DFT code, r²SCAN single point with density of states (9 atoms, 360 k-points, 1,800-point k-mesh for the density of states): 17 s on 16 vCPUs (AMD EPYC)."]}}